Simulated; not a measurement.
{"formula": "Pb6Bi2Se2S7", "space_group": "R-3m", "property": "orbital make-up of the electronic states", "method": {"name": "r²SCAN+rVV10, with Löwdin's projections of the states", "program": "our DFT code", "known_error": "In our tests on 61 crystals, our DFT code and VASP agreed within 0.05 eV on a centre and 1 point on a share nine times in ten, but another choice of orbitals often changes a share by 10 to 60% of itself, and typically moves a centre by 0.1 eV, or by 0.3 for an early metal's d and 0.7 for a metal's p."}, "notes": ["Our DFT code projects the states on free atoms' orbitals, made orthogonal by Löwdin's method, and our own script averages over energy, so counts and shares are approximate.", "A shell's centre is the mean energy of the middle 80% of its filled states, over all its element's atoms, and its marks are the means around their 10% and 90% points. Its count includes its share of the bonds, so a formally empty shell has one too.", "Energies are from the valence-band top, and states are counted down to −17 eV. A shell may have gaps between its marks, so its centre is a mean and needn't be a level. Weight in a distant band can pull a mark far out, and the centre too.", "The shares of the highest filled and the lowest empty state are means over any states that are degenerate with them. Those within 0.3 eV can differ, since a flatter band nearby can outweigh that state.", "The rest of the states lies in shells that aren't named, such as most elements' outer s, or in no orbital, as between the atoms.", "These states are calculated without spin–orbit coupling, which would split Bi 6p, Pb 6p and Se 4p, and could mix or swap the make-up of the band edges.", "The remaining notes are on the crystal's structure and ground state.", "The ground state's two gaps alone don't show whether spin–orbit coupling has inverted the bands.", "Without spin–orbit coupling, the gap in r²SCAN+rVV10 of a compound of Pb, Bi or Po can be far wider than the real one, as it is in PbTe and Bi₂Te₃.", "With spin–orbit coupling a gap in r²SCAN+rVV10 is usually too narrow, unless the bands are inverted, so it needn't be nearer the real one than the gap without."], "values": {"filled_shells": {"Pb 6s": {"electrons_per_atom": 1.9, "centre_eV": -7.35, "lower_mark_eV": -9.8, "upper_mark_eV": -1.5}, "Pb 6p": {"electrons_per_atom": 1.5, "centre_eV": null, "lower_mark_eV": null, "upper_mark_eV": -1.7}, "Bi 6s": {"electrons_per_atom": 2.0, "centre_eV": -10.58, "lower_mark_eV": -13.9, "upper_mark_eV": -4.1}, "Bi 6p": {"electrons_per_atom": 2.3, "centre_eV": null, "lower_mark_eV": null, "upper_mark_eV": -2.0}, "Se 4p": {"electrons_per_atom": 4.5, "centre_eV": -2.54, "lower_mark_eV": -5.1, "upper_mark_eV": -1.0}, "S 3p": {"electrons_per_atom": 4.7, "centre_eV": -2.72, "lower_mark_eV": -5.7, "upper_mark_eV": -1.0}}, "shares_within_0.3_eV_of_the_valence_band_top_percent": {"S 3p": 58, "Pb 6s": 22, "Se 4p": 8, "Pb 6p": 6, "Bi 6s": 2, "Bi 6p": 1, "the rest": 3}, "shares_within_0.3_eV_of_the_conduction_band_bottom_percent": {"Pb 6p": 38, "Bi 6p": 29, "S 3p": 7, "Se 4p": 4, "Pb 6s": 2, "the rest": 21}, "shares_of_the_highest_filled_state_percent": {"S 3p": 49, "Pb 6s": 19, "Se 4p": 17, "Pb 6p": 5, "Bi 6s": 3, "Bi 6p": 2, "the rest": 4}, "shares_of_the_lowest_empty_state_percent": {"Pb 6p": 43, "Bi 6p": 28, "S 3p": 4, "Pb 6s": 1, "the rest": 24}}, "structure": {"cell": {"a": 4.166, "c": 90.739}, "sites": [["Pb", "6c", 0, 0, 0.0572], ["Pb", "6c", 0, 0, 0.2378], ["Pb", "6c", 0, 0, 0.3524], ["Bi", "6c", 0, 0, 0.4676], ["Se", "6c", 0, 0, 0.1821], ["S", "3a", 0, 0, 0], ["S", "6c", 0, 0, 0.1144], ["S", "6c", 0, 0, 0.2952], ["S", "6c", 0, 0, 0.4096]], "relaxed_in": "r²SCAN+rVV10", "starting_structure": "a guess, made by putting other elements into another crystal's structure, and relaxing or resizing it with learned potentials"}, "ground_state": {"method": "r²SCAN+rVV10", "program": "our DFT code", "energy_above_hull_meV_per_atom": 4, "magnetic_order": "none"}, "notes_on_the_results": {"notes": ["Part of Pb 6p lies far down, among the s bands, which pull its lower mark down to −12.9 eV, and can pull its centre too, which comes out at −4.60 eV, so neither is given as a value.", "Part of Bi 6p lies far down, among the s bands, which pull its lower mark down to −11.3 eV, and can pull its centre too, which comes out at −4.22 eV, so neither is given as a value."]}, "run_times": {"this_property": ["Our DFT code, r²SCAN+rVV10 single point with density of states (17 atoms, 8×8×8 k-mesh, 15×15×15 k-mesh for the density of states): 89 s on 16 vCPUs (AMD EPYC)."]}}